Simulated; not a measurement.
{"formula": "Si2Se3S", "space_group": "Cm", "property": "surface energy and band edges", "of": {"face": "(2 0 -1)", "terminations": ["Se, with S at 1.29 Å beneath it as cut", "Se, with Se at 1.22 Å and 2 Si at 1.71 Å beneath it as cut"]}, "method": {"name": "r²SCAN+rVV10 on a slab, with HSE06 for the band edges that are marked so", "program": "dft", "known_error": "In our tests on ten faces, ionisation energies were on average 0.4 eV off in HSE06 and 0.8 in r²SCAN, and up to 1.1 and 1.7 too low (MgO), and seven faces' affinities 0.3 and 0.4 eV off on average, and up to 0.9 and 1.2; the surface energy is untested."}, "notes": ["Layers, chains or molecules can stay where the learned potential left them, with forces under the limit, so the outer atoms' moves are unsure.", "The cut breaks no bond between nearest neighbours.", "The slab's two sides differ, so its energy and stress are their means, and any pair of numbers is in the order of the terminations.", "The slab is bare and stoichiometric. A learned potential (PET-OMat) chose its cut and starting positions, from which r²SCAN+rVV10 relaxed it, with its middle held. A reconstruction may have been missed.", "The remaining notes are on the crystal's structure and ground state.", "The gap in r²SCAN+rVV10 is typically 20 to 30% too narrow, by our tests."], "values": {"mean_surface_energy_J_per_m2": 0.12, "ionisation_energy_eV": [5.96, 5.84], "electron_affinity_eV": [3.71, 3.59], "ionisation_energy_hse06_eV": [6.34, 6.21], "electron_affinity_hse06_eV": [3.44, 3.31], "mean_tensile_surface_stress_averaged_over_directions_N_per_m": 0.0, "outer_atoms_move_out_from_slab_middle_A": [{"Se": 0.05}, {"Se": 0.06}]}, "structure": {"cell": {"a": 11.293, "b": 5.759, "c": 5.856, "beta": 121.02}, "sites": [["Si", "4b", 0, 0.2467, 0], ["Se", "2a", 0.1249, 0, 0.3472], ["Se", "2a", 0.3727, 0, 0.0863], ["Se", "2a", 0.6225, 0, 0.9012], ["S", "2a", 0.8865, 0, 0.6876]], "relaxed_in": "r²SCAN+rVV10", "starting_structure": "a calculated one from the Open Quantum Materials Database", "slab": {"atoms": 24, "thickness_A": 20.0, "surface_cell": {"a": 5.76, "b": 6.35, "gamma": 63.1}}}, "ground_state": {"method": "r²SCAN+rVV10", "program": "dft", "energy_above_hull_meV_per_atom": 17, "magnetic_order": "none"}, "run_times": {"this_property": ["The learned potential PET-OMat, first guess at the structure, which DFT may not use (6 atoms): 17 s on 4 vCPUs (Intel Xeon).", "The learned potential PET-OMat, screening and relaxations of candidate slabs, 4 runs (at most 128 atoms): from 28 s (1 face) to 3.1 min (14 faces) on 16 vCPUs, summing to 5.0 min.", "r²SCAN+rVV10 single point, 6 runs (cell with vacuum): from 14 s (24 atoms, 16 k-points) to 29 s (42 atoms, 12 k-points) on 16 vCPUs (AMD EPYC), summing to 2.0 min.", "r²SCAN+rVV10 single point, 8 runs: from 13 s (6 atoms, 80 k-points) to 33 s (18 atoms, 16 k-points, cell with vacuum) on 4 vCPUs (AMD EPYC), summing to 2.6 min.", "r²SCAN+rVV10 relaxation in a fixed cell, 4 runs (9 k-points, cell with vacuum): from 15 s (18 atoms, 5 steps) to 20 s (30 atoms, 2 steps) on 16 vCPUs (AMD EPYC), summing to 71 s.", "r²SCAN+rVV10 single point with band energies, 2 runs (16 k-points, cell with vacuum): 40 s (24 atoms, bands at 26 k-points) and 56 s (30 atoms, bands at 28 k-points) on 16 vCPUs (AMD EPYC).", "r²SCAN+rVV10 single point with band energies, 2 runs (6 atoms, bands at 1 k-point): 8 s (60 k-points) and 8 s (48 k-points) on 4 vCPUs (AMD EPYC).", "HSE06 single point with band energies (6 atoms, 60 k-points, bands at 3 k-points): 17 s on 16 vCPUs (AMD EPYC).", "HSE06 single point, 2 runs (18 atoms, 9 k-points, cell with vacuum): 2.6 to 5.2 min each on 16 vCPUs (AMD EPYC).", "Together these used 5.0 vCPU-hours.", "These runs were for 4 cuts of its faces together."]}}